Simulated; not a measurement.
{"formula": "K2ScAlO4", "space_group": "I-4", "property": "refractive index and optical absorption", "method": {"name": "r²SCAN by independent particles, moved to HSE06's gap, without excitons, local fields, phonons or spin–orbit coupling", "program": "dft", "known_error": "In our tests on 54 crystals with direct gaps over 1.2 eV, it missed the refractive index measured below the gap by 3% on average, while Abbe numbers were about a quarter too high, and absorption near the edge was often only half the measured."}, "notes": ["The remaining notes are on the crystal's structure and ground state.", "The gap in r²SCAN is typically 20 to 30% too narrow, by our tests."], "structure": {"cell": {"a": 5.65, "c": 8.038}, "sites": [["K", "2a", 0, 0, 0], ["K", "2c", 0, 0.5, 0.25], ["Sc", "2b", 0, 0, 0.5], ["Al", "2d", 0, 0.5, 0.75], ["O", "8g", 0.1246, 0.2678, 0.6307]], "relaxed_in": "r²SCAN", "starting_structure": "a calculated one from the Alexandria database"}, "values": {"refractive_index_at_long_wavelengths": 1.66, "electronic_permittivity": 2.75, "refractive_index_at_589_nm": 1.68, "refractive_index_at_589_nm_by_polarisation": {"across c": 1.69, "along c": 1.67}, "birefringence_at_long_wavelengths": 0.014, "birefringence_at_589_nm": 0.014, "abbe_number": 46, "onset_of_direct_absorption_at_1_per_μm_eV": 6.58, "onset_above_band_gap_eV": 1.12, "onset_of_direct_absorption_at_10_per_μm_eV": 7.02, "direct_absorption_at_589_nm_per_μm": 0, "efficiency_of_an_ideal_solar_cell_0.5_μm_thick_by_direct_absorption_percent": 0.0}, "ground_state": {"method": "r²SCAN", "program": "dft", "energy_above_hull_meV_per_atom": 66, "magnetic_order": "none"}, "notes_on_the_results": {"notes": ["Every transition is moved up by 0.92 eV, which makes the least direct gap 5.45 eV, as in HSE06. That is also its band gap.", "The transition across r²SCAN's least direct gap, at Γ, is weak: its Kane energy 2|p|²/m is 0.02 eV, as a mean over polarisations (0.02 across c and 0.00 along c). That is summed over the 2 transitions within about 0.03 eV of the lowest. The first transition at that point whose mean Kane energy is 1 eV or more lies 1.11 eV higher.", "Direct absorption that is under 1 per μm, but can still matter in a thick piece, begins at the least direct gap of 5.45 eV.", "Some polarisation reaches 1 per μm at 6.54 eV, and at 6.65 eV all of them do, a spread of 0.11 eV. By axis, it is first reached at 6.65 eV across c and 6.54 eV along c.", "Up to 12 eV, the mean ε₂, smoothed by 0.1 eV, has peaks of 5.2 at 8.0 eV, 3.5 at 10.0 eV and 2.2 at 11.4 eV.", "The onsets share the error of HSE06's gap. In our tests on crystals other than halides to which it gave 4 to 6 eV, HSE06 missed 14 measured band gaps by 0.4 eV on average, nearly always too narrow, and 28 edges of absorption by as much, either way."]}, "run_times": {"this_property": ["HSE06 single point (8 atoms, 4×4×4 k-mesh): 7 s on 16 vCPUs (Intel Xeon).", "r²SCAN single point with independent-particle optics (8 atoms, 5×5×5 k-mesh, 60 bands, k·p interpolation between the k-points): 26 s on 4 vCPUs (Intel Xeon).", "r²SCAN single point with independent-particle optics (8 atoms, 5×5×5 k-mesh, 1 k-point for the optics, 22 empty bands): 11 s on 4 vCPUs (Intel Xeon).", "Together these used 4.3 vCPU-minutes."]}}